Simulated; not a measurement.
{"property": "hyperfine couplings of a paramagnetic defect, as ESR and ENDOR would see them", "host": "Hf₀.₅Zr₀.₅O₂ in hafnia's polar orthorhombic form, with Hf and Zr in alternate (001) planes", "formula": "HfZrO4", "defect": "Rh on a site of Hf", "symbol": "Rh_Hf", "charge": 1, "spin_S": "1", "method": "Every coupling is calculated by DFT, and not measured, in the plane-wave PAW program VASP 6.6.1 (a patched build), with the tensors as in Szász, Hornos, Marsman and Gali (Phys. Rev. B 88, 075202). Each is under its method's name: the screened hybrid HSE06; DD-PBE0, an unscreened hybrid with a share of 1/ε∞ = 0.205 of exact exchange (with ε∞ from r²SCAN in our DFT code); the meta-GGA r²SCAN; or the GGA PBEsol. With less exact exchange a trapped carrier tends to spread further. The cell has 144 sites, on r²SCAN's lattice from our DFT code, with the Γ point alone, a cutoff of 400 eV and the PAW files Hf_sv, O, Rh_sv_GW and Zr_sv_GW. The starting structure and the spin came from an earlier search over sites, shapes and spins, in r²SCAN and HSE06 in our DFT code. HSE06 relaxed it at that spin, aiming at forces under 0.05 eV/Å. Each method was then made self-consistent at that one structure and spin, from HSE06's orbitals. The contact term includes VASP's perturbative term for the core's polarisation at O and Rh, which VASP finds with a GGA's potential in every method. It leaves out the frozen core's polarisation at Hf and Zr. No quadrupole coupling is given for Hf, as the field gradient there depends too much on the PAW file or on spin–orbit coupling. No zero-field splitting is given, since this method can't give one for spins on heavier atoms or on separate anions. The calculation is scalar-relativistic, with no spin–orbit coupling, and so has no g shift and no orbital term. It has no vibrations either. Nuclear spins, moments and abundances are from EasySpin's table, after Stone (IAEA INDC(NDS)-0658 and 0650).", "lab_check": "For transition-metal guests' own nuclei, the method missed its check against 28 measured couplings: HSE06's median error in a coupling's size was 39%, with 8 within 30%. DD-PBE0's was 39%, r²SCAN's 51% and PBEsol's 48%. Even the 16 d³ and d⁵ ions of V to Fe, which have little orbital moment, were all too small in size in HSE06, by 30 to 57%. The 5 d⁷ and d⁸ ions of Co, Ni and Cu, whose orbital term is left out, were all too large, by 15 to 216%. For nuclei other than transition-metal guests' own, the method passed its check against 73 measured couplings of 45 centres: HSE06's median error in a coupling's size was 7%, with 65 within 30%. DD-PBE0's was 7%, r²SCAN's 10% and PBEsol's 19%. HSE06's median error in 16 measured quadrupole couplings' sizes was 8%, and 58 of 71 centres had the point group of their source's model. Signs weren't checked, and many of the measured values were read from abstracts or from others' tables. Another 8 measured centres have no finished calculation.", "known_error": "In tests in HSE06 on a few centres, the largest coupling of the atom with the most spin changed by up to 7% in a cell twice as large (5 centres, in SiC, AlN, Si₃N₄ and HfO₂), by up to 3% with a higher cutoff and finer grids (9 centres), and by under 1% when relaxed further (10). In the first two of those tests, weaker couplings changed by up to 11% and 6%. All of those were at the Γ point. For five more centres in smaller cells of InGaZnO₄, In₂O₃ and ZnO, three of them at a mean-value point, the higher cutoff and finer grids changed none by over 4%. In narrower gaps the spin reaches further, and the errors are larger: for Se⁺ in Si, in PBEsol, 512 sites on a mesh changed the nearest Si's coupling by about 20%, and a weaker one by over a factor of two. Each PAW file was tested on a few small radicals or free ions, against all-electron X2C in PySCF in the same functional, with the coupling's operator by our own code. Each isotope below has VASP's error in a for the worst test with s-like spin, and for the worst with pure p or d spin, whose a comes from polarisation alone, where there was such a test. Those errors are percentages of the all-electron HSE06 value, and a positive one lies on the side away from zero. With p or d spin, much of r²SCAN's and PBEsol's difference from HSE06 in a is this error in the core's treatment, so b and the atoms' spins compare the functionals more fairly. The field gradients weren't tested in that way. Quadrupole couplings of B, Zn, Ga, Ge and In may be somewhat off. Searching 47 defects again, with three times the random moves, found a state that was over 0.1 eV lower at 5 of their 154 stable charges (3%), all in oxides.", "definitions": "Couplings are for H = S·A·I, with the state's whole spin S, and include the sign of the isotope's magnetic moment. The isotropic part a is the contact term. The axial part b is half of the dipolar principal value of largest size, so an axial tensor has a + 2b along its axis and a − b across it. At g = 2, 28.0 MHz splits a line by 1 mT. Vzz is the electric field gradient's principal value of largest size, and η is |Vxx − Vyy|/|Vzz|. In the methods other than HSE06, b and Vzz are from the principal values whose axes lie nearest to HSE06's. An atom's spin is the net spin, in electrons, of all the space that is nearer to it than to any other atom, so a vacancy's is shared among its neighbours. The parts by angular momentum are those within its PAW sphere, which misses much of a diffuse orbital and can take in some of a neighbour's. Places are in Å from the defect's middle. They and the axes are in the Cartesian frame of the primitive cell below. A small v is a vacancy.", "notes": ["Another state, with S = 0, was relaxed too, and in HSE06 lies 0.28 eV above this one.", "Spin lies in the d shell of Rh. Except in high-spin d⁵ and octahedral d³, the missing orbital term can change its couplings by up to a factor of three, or even their sign.", "A small a of Zr is rough, and wasn't used in finding the point group. The couplings were calculated with VASP's fine grid doubled. "], "structure_in_HSE06": {"in_words": "One Rh lies 0.33 Å from a 7-fold site of Hf, with 6 O at 1.80 to 2.07 Å.", "atoms_as_element_x_y_z_spin": ["Rh 0.00 0.00 0.00 1.09", "O -1.03 -1.26 -0.78 0.61", "O 1.55 -0.89 -0.78 0.05", "O 0.24 -0.93 1.71 0.04", "O 1.05 1.34 1.06 0.03", "O 0.67 1.32 -1.41 0.08", "O -1.52 1.04 0.95 0.01", "O -2.06 1.27 -1.61 0.00"]}, "spin_on_all_atoms_by_element": {"HSE06": {"Hf": 0.0, "O": 0.9, "Rh": 1.09, "Zr": 0.01}, "DD-PBE0": {"Hf": 0.0, "O": 0.91, "Rh": 1.08, "Zr": 0.01}, "r²SCAN": {"Hf": 0.0, "O": 0.93, "Rh": 1.05, "Zr": 0.01}, "PBEsol": {"Hf": 0.01, "O": 0.99, "Rh": 0.98, "Zr": 0.02}}, "isotopes": {"¹⁰³Rh": {"I": "1/2", "γ/2π_MHz/T": -1.348, "natural_abundance_percent": 100.0, "tests_on_radicals": {"with pure d spin": {"all_electron_a_in_HSE06_MHz": 95.3, "VASP's_error_percent": {"HSE06": 2, "r²SCAN": 7, "PBEsol": 1}}}}, "¹⁷O": {"I": "5/2", "γ/2π_MHz/T": -5.774, "Q_barn": -0.0256, "natural_abundance_percent": 0.038, "tests_on_radicals": {"with s-like spin": {"all_electron_a_in_HSE06_MHz": -275, "VASP's_error_percent": {"HSE06": 3, "r²SCAN": 15, "PBEsol": 6}}, "with pure p spin": {"all_electron_a_in_HSE06_MHz": -58.8, "VASP's_error_percent": {"HSE06": 5, "r²SCAN": 69, "PBEsol": 19}}, "VASP's_error_in_b_in_HSE06_percent": 2}}, "⁹¹Zr": {"I": "5/2", "γ/2π_MHz/T": -3.975, "Q_barn": -0.176, "natural_abundance_percent": 11.22, "tests_on_radicals": {"with pure d spin": {"all_electron_a_in_HSE06_MHz": 241, "VASP's_error_percent": {"HSE06": 16, "r²SCAN": 58}}, "with s-like spin": {"all_electron_a_in_HSE06_MHz": -255, "VASP's_error_percent": {"HSE06": -12, "r²SCAN": -9, "PBEsol": -10}}, "VASP's_error_in_b_in_HSE06_percent": 0}}, "¹⁷⁷Hf": {"I": "7/2", "γ/2π_MHz/T": 1.728, "Q_barn": 3.37, "natural_abundance_percent": 18.6, "tests_on_radicals": {"with pure d spin": "none", "with s-like spin": {"all_electron_a_in_HSE06_MHz": 511, "VASP's_error_percent": {"HSE06": 10, "r²SCAN": 10, "PBEsol": 12}}, "VASP's_error_in_b_in_HSE06_percent": -7}}}, "about_the_shells": "No symmetry was imposed on the runs. The approximate point group has those of the crystal's operations that keep the nearby atoms within 0.07 Å (0.2 Å in a flexible network, if its bonds match), and the main spins and their couplings within 15%, in HSE06 or on a mesh if one was run. Spins and tensors are averaged over it, since the supercell and its k-point often have less symmetry than the defect. Where they split like nuclei by more than that, the group found is too low. A shell is the nuclei of one element that lie about as far from the defect's middle and whose principal values match within about 5% of the largest, by symmetry or by chance. Its values are their mean, and its place, neighbours and axis are those of one of them. Only the defect's own atoms, those with the most spin and the most strongly coupled are given, and none that lies nearly as close to the defect's image in the next cell. The values are for one frozen structure, whose spin can be gathered on fewer atoms than ESR finds. A real centre that hops or tunnels between like distortions shows their average, and one on another of the host's sites may differ.", "approximate_point_group": "C1", "shells": [{"nucleus": "¹⁰³Rh", "count": 1, "role": "the defect's own and the one with the most spin in HSE06", "place_Å": "0.00 0.00 0.00", "neighbours": "6 O at 1.80 to 2.07 Å", "spin_on_each_atom": {"HSE06": 1.09, "DD-PBE0": 1.079, "r²SCAN": 1.055, "PBEsol": 0.985}, "spin_in_its_sphere_in_HSE06": {"s": 0.003, "p": 0.002, "d": 1.073, "f": 0.002}, "isotropic_a_MHz": {"HSE06": 37.8, "DD-PBE0": 36.6, "r²SCAN": 34.7, "PBEsol": 22.6}, "core's_part_of_a_in_HSE06_MHz": 12.0, "axial_b_MHz": {"HSE06": -10.5, "DD-PBE0": -10.4, "r²SCAN": -9.38, "PBEsol": -9.48}, "principal_values_in_HSE06_MHz": [50.9, 45.6, 16.8], "axis_of_b_in_HSE06": "0.75 0.55 0.36"}, {"nucleus": "¹⁷O", "count": 1, "place_Å": "-1.03 -1.26 -0.78", "from_the_nearest_atom_with_the_most_spin_Å": 1.8, "neighbours": "1 Rh at 1.80 Å, 1 Hf at 2.48 Å and 1 Zr at 2.51 Å", "spin_on_each_atom": {"HSE06": 0.614, "DD-PBE0": 0.602, "r²SCAN": 0.569, "PBEsol": 0.555}, "spin_in_its_sphere_in_HSE06": {"s": 0.01, "p": 0.511}, "isotropic_a_MHz": {"HSE06": -24.7, "DD-PBE0": -21.3, "r²SCAN": -34.9, "PBEsol": -10.9}, "core's_part_of_a_in_HSE06_MHz": 43.4, "axial_b_MHz": {"HSE06": 25.1, "DD-PBE0": 24.5, "r²SCAN": 22.4, "PBEsol": 21.3}, "principal_values_in_HSE06_MHz": [-73.2, -26.4, 25.4], "quadrupole_coupling_eQVzz/h_MHz": {"HSE06": 2.8, "DD-PBE0": 2.52, "r²SCAN": 2.14, "PBEsol": 1.88}, "η_in_HSE06": 0.57}, {"nucleus": "¹⁷O", "count": 1, "place_Å": "0.67 1.32 -1.41", "from_the_nearest_atom_with_the_most_spin_Å": 2.04, "neighbours": "1 Rh at 2.04 Å, 2 Zr at 2.14 to 2.27 Å and 1 Hf at 2.40 Å", "spin_on_each_atom": {"HSE06": 0.079, "DD-PBE0": 0.079, "r²SCAN": 0.081, "PBEsol": 0.082}, "spin_in_its_sphere_in_HSE06": {"s": 0.003, "p": 0.063}, "isotropic_a_MHz": {"HSE06": -8.93, "DD-PBE0": -8.44, "r²SCAN": -10.6, "PBEsol": -6.32}, "core's_part_of_a_in_HSE06_MHz": 5.28, "axial_b_MHz": {"HSE06": -7.12, "DD-PBE0": -7.12, "r²SCAN": -7.2, "PBEsol": -6.68}, "principal_values_in_HSE06_MHz": [-23.2, -2.34, -1.29], "axis_of_b_in_HSE06": "0.08 -0.25 0.97", "quadrupole_coupling_eQVzz/h_MHz": {"HSE06": -5.1, "DD-PBE0": -5.06, "r²SCAN": -4.91, "PBEsol": -4.67}, "η_in_HSE06": 0.44}, {"nucleus": "¹⁷O", "count": 1, "place_Å": "0.24 -0.93 1.71", "from_the_nearest_atom_with_the_most_spin_Å": 1.96, "neighbours": "1 Rh at 1.96 Å and 2 Zr at 2.06 to 2.21 Å", "spin_on_each_atom": {"HSE06": 0.041, "DD-PBE0": 0.043, "r²SCAN": 0.047, "PBEsol": 0.055}, "spin_in_its_sphere_in_HSE06": {"s": 0.002, "p": 0.031}, "isotropic_a_MHz": {"HSE06": -6.2, "DD-PBE0": -6.12, "r²SCAN": -7.99, "PBEsol": -5.71}, "core's_part_of_a_in_HSE06_MHz": 2.59, "axial_b_MHz": {"HSE06": -4.86, "DD-PBE0": -4.92, "r²SCAN": -5.16, "PBEsol": -4.95}, "principal_values_in_HSE06_MHz": [-15.9, -2.37, -0.32], "axis_of_b_in_HSE06": "0.43 0.72 -0.54", "quadrupole_coupling_eQVzz/h_MHz": {"HSE06": -7.52, "DD-PBE0": -7.41, "r²SCAN": -7.1, "PBEsol": -6.71}, "η_in_HSE06": 0.5}, {"nucleus": "¹⁷O", "count": 1, "place_Å": "1.55 -0.89 -0.78", "from_the_nearest_atom_with_the_most_spin_Å": 1.95, "neighbours": "1 Rh at 1.95 Å, 1 Hf at 2.07 Å and 1 Zr at 2.22 Å", "spin_on_each_atom": {"HSE06": 0.048, "DD-PBE0": 0.054, "r²SCAN": 0.065, "PBEsol": 0.079}, "spin_in_its_sphere_in_HSE06": {"s": 0.001, "p": 0.036}, "isotropic_a_MHz": {"HSE06": -4.46, "DD-PBE0": -4.43, "r²SCAN": -6.39, "PBEsol": -4.0}, "core's_part_of_a_in_HSE06_MHz": 3.07, "axial_b_MHz": {"HSE06": -5.71, "DD-PBE0": -5.95, "r²SCAN": -6.47, "PBEsol": -6.71}, "principal_values_in_HSE06_MHz": [-15.9, 2.43, 0.09], "axis_of_b_in_HSE06": "0.45 0.67 0.59", "quadrupole_coupling_eQVzz/h_MHz": {"HSE06": -6.61, "DD-PBE0": -6.47, "r²SCAN": -6.12, "PBEsol": -5.72}, "η_in_HSE06": 0.29}, {"nucleus": "⁹¹Zr", "count": 1, "place_Å": "-0.62 -2.67 2.39", "from_the_nearest_atom_with_the_most_spin_Å": 3.64, "neighbours": "7 O at 2.06 to 2.28 Å", "spin_on_each_atom": {"HSE06": 0.005, "DD-PBE0": 0.005, "r²SCAN": 0.005, "PBEsol": 0.007}, "spin_in_its_sphere_in_HSE06": {"s": 0.002, "p": 0.001, "d": 0.003}, "isotropic_a_MHz": {"HSE06": -4.87, "DD-PBE0": -4.94, "r²SCAN": -5.04, "PBEsol": -5.27}, "axial_b_MHz": {"HSE06": -1.0, "DD-PBE0": -1.03, "r²SCAN": -1.09, "PBEsol": -1.2}, "principal_values_in_HSE06_MHz": [-6.87, -3.98, -3.76], "axis_of_b_in_HSE06": "0.46 0.83 -0.32", "quadrupole_coupling_eQVzz/h_MHz": {"HSE06": 16.1, "DD-PBE0": 16.1, "r²SCAN": 16.1, "PBEsol": 16.0}, "η_in_HSE06": 0.91}, {"nucleus": "⁹¹Zr", "count": 1, "place_Å": "-0.59 2.41 2.32", "from_the_nearest_atom_with_the_most_spin_Å": 3.4, "neighbours": "7 O at 2.03 to 2.33 Å", "spin_on_each_atom": {"HSE06": 0.001, "DD-PBE0": 0.002, "r²SCAN": 0.002, "PBEsol": 0.003}, "spin_in_its_sphere_in_HSE06": {"s": 0.001, "p": 0.001}, "isotropic_a_MHz": {"HSE06": -5.27, "DD-PBE0": -5.5, "r²SCAN": -5.66, "PBEsol": -6.87}, "axial_b_MHz": {"HSE06": -0.66, "DD-PBE0": -0.69, "r²SCAN": -0.74, "PBEsol": -0.83}, "principal_values_in_HSE06_MHz": [-6.59, -4.69, -4.51], "axis_of_b_in_HSE06": "-0.21 0.61 0.77", "quadrupole_coupling_eQVzz/h_MHz": {"HSE06": -26.1, "DD-PBE0": -26.1, "r²SCAN": -25.5, "PBEsol": -25.7}, "η_in_HSE06": 0.95}, {"nucleus": "¹⁷⁷Hf", "count": 1, "place_Å": "2.40 2.44 -0.18", "from_the_nearest_atom_with_the_most_spin_Å": 3.43, "neighbours": "7 O at 2.02 to 2.40 Å", "spin_on_each_atom": {"HSE06": 0.001, "DD-PBE0": 0.001, "r²SCAN": 0.001, "PBEsol": 0.002}, "isotropic_a_MHz": {"HSE06": 3.29, "DD-PBE0": 3.36, "r²SCAN": 3.39, "PBEsol": 3.63}, "axial_b_MHz": {"HSE06": 0.55, "DD-PBE0": 0.57, "r²SCAN": 0.59, "PBEsol": 0.69}, "principal_values_in_HSE06_MHz": [4.39, 2.85, 2.62], "axis_of_b_in_HSE06": "0.82 0.54 -0.20"}], "agreement_between_methods": {"about": "Each is against HSE06. The overlap is 1 − Σ|s − s′|/Σ(|s| + |s′|) over all atoms, and is 1 where their spins are the same. The counts and the mean are over the shells above that have a principal value of 5 MHz or more in HSE06, and the mean is of the changes' sizes, in the principal value whose axis lies nearest to that of HSE06's largest. DD-PBE0 has nearly HSE06's share of exact exchange in this host, so their agreement is little test.", "DD-PBE0": {"overlap_of_the_atoms'_spins": 0.99, "shells_with_the_same_sign_of_a": "7 of 7", "same_strongest_shell": true, "mean_change_in_the_largest_principal_value_percent": 3}, "r²SCAN": {"overlap_of_the_atoms'_spins": 0.96, "shells_with_the_same_sign_of_a": "7 of 7", "same_strongest_shell": true, "mean_change_in_the_largest_principal_value_percent": 10}, "PBEsol": {"overlap_of_the_atoms'_spins": 0.92, "shells_with_the_same_sign_of_a": "7 of 7", "same_strongest_shell": true, "mean_change_in_the_largest_principal_value_percent": 20}}, "host_crystal": {"space_group": "Pc", "primitive_cell_Å": ["0.0000 5.0511 0.0000", "-0.0077 0.0000 5.0781", "5.2654 0.0000 -0.0080"], "supercell_matrix": [[-2, 1, -1], [1, -2, -1], [-1, -2, 1]], "nearest_image_Å": 12.5}, "run_times": ["a rough start in PBEsol or PBEsol+U, an HSE06 relaxation, and the couplings in HSE06 and then in the three other methods, in VASP (144 atoms): 15,174 s on 16 vCPUs (AMD EPYC).", "a rough start in PBEsol or PBEsol+U and an HSE06 relaxation of the other state, in VASP (144 atoms): 6,698 s on 16 vCPUs (Intel Xeon)."]}